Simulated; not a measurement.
{"material": "Ce(111) on B-ended W₂B(001) (CuAl₂ structure)", "family": "metal films on borides", "design": {"metal": "Ce(111)", "substrate": "W2B(001):B"}, "method": "The DFT code. r²SCAN+rVV10 with PAW at 450 eV, with spin where the film is Fe, Co, Ni or Cr. A film of four planes (six for Ga, Sb and Bi) is strained to share a cell with the ceramic's slab, usually of up to 140 atoms. PET-MAD picks the best of 16 placings, and DFT relaxes the ceramic's upper half and the film's two nearest planes, with the rest of the film rigid. Each material's crystal and surface energy were calculated once beforehand, and aren't among a design's timed runs.", "check_against_measurements": {"summary": "The work of adhesion was compared with published wetting, mostly read at second hand (Samsonov 1973, Passerone 2006 and 2007, and others). Nearly all is of liquid drops, whose works were divided by 0.78, the median ratio of the liquids' measured tensions to the calculated surface energies. On 18 pairs, changes were 1.21 J/m² off, against 1.36 for predicting none. All 18 were calculated to wet fully, though 13 were measured at over 90°, perhaps on oxidised faces. Each value is then twice the metal's surface energy, whatever the substrate. With one disputed pair, Cu on TiB₂, the method is no better than predicting no change. The height is unchecked. Those pairs are all on TiB₂, ZrB₂ and HfB₂, so the other borides are unchecked, as are films of Sb, Bi and compounds.", "properties": {"work of adhesion": {"bar": "missed, with an error in a change of 1.21 J/m² where at most 0.45 was allowed, and 55% of signs right where 80% were needed", "least_change_taken_as_resolved": "1.3 J/m²"}}}, "no_result": "A structure did not settle.", "run_times": ["search of a film's placings with PET-MAD (112 atoms): 87 s on 16 vCPUs (AMD EPYC).", "r²SCAN+rVV10 relaxation of a slab, 8 runs (40 to 112 atoms): 1,425 to 7,246 s each on 16 vCPUs (Intel Xeon).", "r²SCAN+rVV10 relaxation of a slab (72 atoms): 81 s on 16 vCPUs (Intel Xeon)."]}